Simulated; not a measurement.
{"material": "R-3m LiPb(11-20) on P4/mmm MnIr(110)", "family": "joints between two conductors", "design": {"substrate": "MnIr", "film": "LiPb", "fit": 1}, "method": "One abrupt interface between two stoichiometric slabs in vacuum, at 0 K, with the film strained to the substrate. Indices are on the axes of each space group's standard setting. Each crystal was relaxed beforehand in r²SCAN+rVV10 in VASP. The learned potential PET-MAD ranked its faces and endings, and with D3 chose the arrangement, and but for magnetic metals and some other magnets set the film's thinning and inner displacements and each slab's far face, which DFT holds as they are. r²SCAN+rVV10 in our DFT code (PAW, 480 eV, dipole correction) relaxed up to 6 Å on each side of the interface, and the same atoms of each slab alone, for up to three pairs of endings. The values are those of the pair with the highest work of separation less the cost of its two cuts, which is the potential's less what the bare slabs gain in DFT.", "check_against_measurements": {"summary": "The works were compared with published values for 30 pairs. The 6 pairs of solid elements, whose values rest on estimated surface energies, were 0.27 J/m² off (root mean square), but the 24 of a metal on a carbide, nitride or boride, mostly measured as liquid drops and then raised by 28% (the median by which the solid metals' calculated surface energies exceed their liquids' measured surface tensions), were 1.3 J/m² too high on average, and their differences hardly beat predicting none (1.15 against 1.26 J/m²). The work functions of 41 faces, nearly all of elements, were 0.31 eV off, and 0.11 eV too low on average. Works between other compounds, and the distance, are unchecked. About a fifth of the library was added after this comparison: most of its magnets, ordered alloys and semimetals, every crystal of over 24 atoms, and those with Pr, Nd or a noble gas.", "properties": {"work of separation": {"bar": "missed, with an error in a change of 1.18 J/m², against a bar of 0.45 and 1.44 for predicting no change", "least_change_taken_as_resolved": "1.45 J/m²"}, "contact potential": {"bar": "missed, with an error in a change of 0.41 eV, against a bar of 0.30 and 0.82 for predicting no change", "least_change_taken_as_resolved": "0.45 eV"}}}, "warnings": ["r²SCAN often makes a magnetic metal's moments too large, as it may MnIr's.", "Nothing tests how far the two crystals would react in time, or whether this interface could be grown. Other faces, endings or oxygen contents can give very different values."], "substrate": {"formula": "MnIr", "space_group": "P4/mmm", "lattice_lengths_A": [2.728, 2.728, 3.598], "face": "(110)", "cells_in_the_ending": 1, "outer_planes_before_relaxing": "MnIr, MnIr at 1.9 Å", "on_the_relaxed_bare_face": "each element's outermost atom lies at a depth of 0.0 Å for Mn and 0.1 Å for Ir", "bare_work_function_eV": 4.88}, "film": {"formula": "LiPb", "space_group": "R-3m", "lattice_lengths_A": [4.973, 4.973, 6.115], "face": "(11-20)", "cells_in_the_ending": 1, "outer_planes_before_relaxing": "LiPb, LiPb at 2.5 Å", "on_the_relaxed_bare_face": "each element's outermost atom lies at a depth of 0.0 Å for Li and 0.0 Å for Pb", "note": "The lattice lengths are the unstrained crystal's, and the bare levels the strained film's.", "bare_work_function_eV": 3.85}, "fit": "3 cells of LiPb(11-20) on 4 of MnIr(110), with [1-10-1] along [001], in 55.5 Å² and 78 atoms; the film is strained by +3.2% and +2.1% in the plane and −2.7% along its normal", "values": {"work_of_separation_J_per_m2": 2.58, "shortest_distance_across_A": 2.67, "contact_potential_eV": -1.03}, "standard_errors": {}, "definitions": {"work_of_separation_J_per_m2": "The energy to part the interface into two relaxed slabs, with the film still strained.", "shortest_distance_across_A": "The shortest distance between an atom of the substrate and one of the film.", "contact_potential_eV": "The film's work function less the substrate's, on the bare faces that join."}, "search": ["the learned potential PET-MAD, with D3's dispersion, relaxed 32 placings, and has a work of separation of 2.79 J/m² for this one", "MnIr ends, before relaxing and in one cell of its face, in MnIr, MnIr at 1.9 Å", "LiPb ends, before relaxing and in one cell of its face, in LiPb, LiPb at 2.5 Å", "MnIr's (110) is (100) on the fcc-like axes that are often used for it", "the potential has no spin, and was given V in place of Mn", "in the search, magnetic MnIr kept its bulk's structure throughout"], "other_endings": [], "bonding": "shortest distance across 2.67 Å (Li–Ir, the film's atom first); contacts within 1.17 times their covalent radii and 0.7 Å of both atoms' shortest: Li–Ir 7.2 per nm² at 2.67–2.73 Å, Pb–Ir 10.8 per nm² at 2.76–3.11 Å, Li–Mn 10.8 per nm² at 2.82–2.97 Å, Pb–Mn 10.8 per nm² at 2.84–2.97 Å", "magnetism": ["bulk MnIr is antiferromagnetic, with 3.4 µB on Mn, which came lowest from 6 collinear starts in VASP's r²SCAN before it was relaxed, by 252 meV for each magnetic atom; longer and non-collinear orders weren't tried, and the real crystal's may differ", "in our DFT code's spheres, which differ from VASP's, its magnetic atoms nearest the interface have 3.6 to 3.7 µB on Mn, against 3.9 µB on Mn at the bare face; inside the slab they have 3.3 to 3.4 µB on Mn", "MnIr's cells are counted as magnetic ones, and its slab's moments needn't cancel", "with spins started as in the bulk, the joined cell has 0.4 µB, and its parts 0.5"], "moments_of_the_structures_atoms_bohr_magnetons": [0.07, -3.86, 3.51, 0.12, 0.03, -3.34, 3.39, -0.05, -0.09, -3.42, 3.68, -0.0, 0.07, -3.86, 3.51, 0.11, 0.03, -3.36, 3.39, -0.01, -0.09, -3.39, 3.68, 0.01, 0.07, -3.86, 3.51, 0.13, 0.03, -3.35, 3.42, -0.03, -0.09, -3.45, 3.58, 0.07, 0.07, -3.86, 3.51, 0.11, 0.03, -3.36, 3.42, -0.01, -0.08, -3.38, 3.58, 0.01, 0.0, -0.0, 0.0, 0.0, 0.0, -0.0, 0.0, 0.01, -0.02, -0.05, 0.0, 0.0, 0.0, 0.0, 0.0, -0.01, -0.0, 0.01, -0.02, -0.02, -0.0, 0.0, 0.0, 0.01, -0.0, -0.01, -0.0, 0.01, -0.03, -0.02], "structure": {"cell_A": [[3.598, 0.0, 0.0], [0.0, 15.434, 0.0], [0.0, 0.0, 35.84]], "symbols": "Ir Mn Mn Ir Ir Mn Mn Ir Ir Mn Mn Ir Ir Mn Mn Ir Ir Mn Mn Ir Ir Mn Mn Ir Ir Mn Mn Ir Ir Mn Mn Ir Ir Mn Mn Ir Ir Mn Mn Ir Ir Mn Mn Ir Ir Mn Mn Ir Li Pb Li Pb Li Pb Li Pb Li Pb Li Pb Li Pb Li Pb Li Pb Li Pb Li Pb Li Pb Li Pb Li Pb Li Pb", "substrate_atoms": 48, "positions_from_the_learned_potential_A": [[1.8, 0.0, 7.05], [0.0, 1.93, 7.05], [0.0, 0.0, 8.98], [1.8, 1.93, 8.98], [1.8, 0.0, 10.91], [0.0, 1.93, 10.91], [0.0, 0.0, 12.84], [1.8, 1.93, 12.84], [1.8, 0.0, 14.77], [0.0, 1.93, 14.77], [0.0, 0.0, 16.7], [1.8, 1.93, 16.7], [1.8, 3.86, 7.05], [0.0, 5.79, 7.05], [0.0, 3.86, 8.98], [1.8, 5.79, 8.98], [1.8, 3.86, 10.91], [0.0, 5.79, 10.91], [0.0, 3.86, 12.84], [1.8, 5.79, 12.84], [1.8, 3.86, 14.77], [0.0, 5.79, 14.77], [0.0, 3.86, 16.7], [1.8, 5.79, 16.7], [1.8, 7.72, 7.05], [0.0, 9.65, 7.05], [0.0, 7.72, 8.98], [1.8, 9.65, 8.98], [1.8, 7.72, 10.91], [0.0, 9.65, 10.91], [0.0, 7.72, 12.84], [1.8, 9.65, 12.84], [1.8, 7.72, 14.77], [0.0, 9.65, 14.77], [0.0, 7.72, 16.7], [1.8, 9.65, 16.7], [1.8, 11.58, 7.05], [0.0, 13.5, 7.05], [0.0, 11.58, 8.98], [1.8, 13.5, 8.98], [1.8, 11.58, 10.91], [0.0, 13.5, 10.91], [0.0, 11.58, 12.84], [1.8, 13.5, 12.84], [1.8, 11.58, 14.77], [0.0, 13.5, 14.77], [0.0, 11.58, 16.7], [1.8, 13.5, 16.7], [0.97, 4.46, 28.79], [2.76, 1.89, 28.79], [0.97, 1.9, 26.31], [2.76, 4.47, 26.39], [0.97, 4.46, 23.92], [2.77, 1.89, 23.92], [1.08, 1.89, 21.52], [2.86, 4.46, 21.59], [1.68, 4.32, 18.97], [3.54, 1.94, 18.94], [0.97, 14.75, 28.79], [2.76, 12.18, 28.79], [0.97, 12.19, 26.31], [2.76, 14.76, 26.39], [0.97, 14.75, 23.92], [2.77, 12.18, 23.92], [0.89, 12.18, 21.56], [2.87, 14.74, 21.57], [1.67, 15.0, 18.97], [1.89, 11.96, 18.99], [0.97, 9.61, 28.79], [2.76, 7.04, 28.79], [0.97, 7.04, 26.31], [2.76, 9.61, 26.39], [0.97, 9.6, 23.92], [2.77, 7.03, 23.92], [0.89, 6.99, 21.56], [2.65, 9.59, 21.6], [0.07, 9.66, 18.81], [1.89, 7.36, 18.98]], "relaxed_positions_A": [[1.8, 0.0, 7.05], [0.0, 1.93, 7.05], [0.0, 0.0, 8.98], [1.8, 1.93, 8.98], [1.8, 0.0, 10.91], [0.0, 1.93, 10.91], [-0.0, 0.0, 12.84], [1.8, 1.93, 12.82], [1.79, 0.02, 14.78], [-0.01, 1.93, 14.77], [-0.02, -0.01, 16.7], [1.78, 1.93, 16.74], [1.8, 3.86, 7.05], [0.0, 5.79, 7.05], [0.0, 3.86, 8.98], [1.8, 5.79, 8.98], [1.8, 3.86, 10.91], [0.0, 5.79, 10.91], [-0.0, 3.86, 12.84], [1.8, 5.79, 12.83], [1.79, 3.84, 14.78], [0.0, 5.79, 14.77], [-0.02, 3.88, 16.7], [1.81, 5.76, 16.64], [1.8, 7.72, 7.05], [0.0, 9.65, 7.05], [0.0, 7.72, 8.98], [1.8, 9.65, 8.98], [1.8, 7.72, 10.91], [0.0, 9.65, 10.91], [0.0, 7.72, 12.84], [1.8, 9.65, 12.84], [1.8, 7.73, 14.78], [0.01, 9.65, 14.81], [0.02, 7.71, 16.67], [1.82, 9.65, 16.77], [1.8, 11.58, 7.05], [0.0, 13.5, 7.05], [0.0, 11.58, 8.98], [1.8, 13.5, 8.98], [1.8, 11.58, 10.91], [0.0, 13.5, 10.91], [0.0, 11.57, 12.84], [1.8, 13.51, 12.83], [1.8, 11.56, 14.78], [0.0, 13.51, 14.77], [0.02, 11.59, 16.67], [1.81, 13.54, 16.64], [0.98, 4.49, 28.79], [2.78, 1.92, 28.79], [0.99, 1.93, 26.31], [2.78, 4.5, 26.4], [0.99, 4.49, 23.93], [2.79, 1.92, 23.93], [1.1, 1.87, 21.53], [2.89, 4.4, 21.58], [1.66, 4.36, 18.92], [3.5, 1.93, 18.94], [0.98, 14.78, 28.79], [2.78, 12.21, 28.79], [0.99, 12.22, 26.31], [2.78, 14.79, 26.4], [0.99, 14.78, 23.93], [2.79, 12.21, 23.93], [0.91, 12.2, 21.53], [2.89, 14.78, 21.58], [1.66, 14.95, 18.91], [1.86, 11.92, 18.89], [0.98, 9.64, 28.79], [2.78, 7.07, 28.79], [0.99, 7.07, 26.31], [2.78, 9.64, 26.4], [0.99, 9.63, 23.93], [2.79, 7.06, 23.93], [0.92, 6.96, 21.53], [2.63, 9.58, 21.56], [0.07, 9.66, 18.78], [1.86, 7.39, 18.88]], "largest_force_eV_per_A": 0.055}, "run_times": ["structure search with the learned potential PET-MAD and D3 (78 atoms): 132 s on 16 vCPUs (AMD EPYC).", "r²SCAN+rVV10 relaxation of a slab in our DFT code, 3 runs (30 to 78 atoms): 84 to 507 s each on 16 vCPUs (AMD EPYC, Intel Xeon).", "r²SCAN+rVV10 single point of a slab in our DFT code, 3 runs (30 to 78 atoms): 35 to 192 s each on 16 vCPUs (AMD EPYC, Intel Xeon)."]}